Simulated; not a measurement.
{"formula": "KHgBe2F8", "space_group": "C2/m", "property": "band gap", "method": {"name": "HSE06, without phonons or spin–orbit coupling, but for the values that name the coupling", "program": "dft", "known_error": "We have no test on such magnets, and in our tests on 44 magnetic insulators of 3d metals HSE06 missed the measured gap by 0.7 eV on average."}, "notes": ["Whether the gap is direct is judged in the zone of the magnetic cell, which is twice as large as the crystal's primitive cell and folds its bands.", "That is with the moments along c, and is only an estimate, since a magnet's band edges may be other states in the two methods.", "The remaining notes are on the crystal's structure and ground state.", "r²SCAN can choose the wrong magnetic order, or give one to a crystal that really has none."], "structure": {"cell": {"a": 7.833, "b": 5.471, "c": 8.089, "beta": 96.8}, "sites": [["K", "2a", 0, 0, 0], ["Hg", "2c", 0, 0, 0.5], ["Be", "4i", 0.3909, 0, 0.7284], ["F", "4i", 0.265, 0, 0.5508], ["F", "4i", 0.3073, 0, 0.8826], ["F", "8j", 0.0004, 0.2657, 0.2877]], "relaxed_in": "r²SCAN", "starting_structure": "a calculated one from the Alexandria database"}, "values": {"band_gap_eV": 1.12, "gap_type": "indirect", "least_direct_gap_eV": 1.16, "band_gap_with_spin_orbit_eV": 1.14, "sizes_of_the_largest_moments_within_atomic_spheres_μB": {"Hg": 0.35, "F": 0.17}}, "ground_state": {"method": "r²SCAN", "program": "dft", "energy_above_hull_meV_per_atom": 78, "band_gap_eV": 0.23, "band_gap_with_spin_orbit_eV": 0.25, "magnetic_order": "antiferromagnetic"}, "notes_on_the_results": {"notes": ["The gap with spin–orbit coupling is HSE06's, plus the 0.02 eV that the coupling adds to the gap in r²SCAN on this structure.", "The coupling changes the ground state's gap by at most a third, and on average narrows its direct gaps by under a third of the least one, so the bands are taken not to be inverted by it."]}, "run_times": {"this_property": ["HSE06 single point with band energies, 2 runs (24 atoms, 32 k-points, spin-polarised): 86 s (bands at 2 k-points) and 2.6 min (bands at 20 k-points) on 16 vCPUs (Intel Xeon)."]}}